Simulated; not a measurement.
{"formula": "CoI2", "space_group": "P-3m1", "property": "infrared spectrum", "method": {"name": "r²SCAN+U+rVV10 (U = 2.3 eV on Co), from the harmonic vibrations at Γ and the Born charges, with those charges from Berry phases, and with the electronic permittivity in PBEsol+U (U = 3.32 eV on Co)", "program": "dft", "known_error": "In our tests of r²SCAN on 200 measured infrared and Raman lines of 41 crystals, half of the frequencies were within 1.6% and nine in ten within 7%, soft ones worst, but no intensity was compared with a measurement; none of those tests was on a magnet."}, "notes": ["By symmetry, the optical modes are A1g + Eg, seen in Raman spectra alone; and A2u + Eu, seen in infrared spectra alone.", "Only a few kinds of bond are examined in naming a mode's motion, so it may also stretch others.", "The lines are at their harmonic, transverse frequencies. Stability away from Γ wasn't calculated. Intensities are areas, averaged over directions and for a mole of the formula as it's written. A relative one has the largest as 100, and is null where symmetry forbids the line. Brackets give the direction of the field that is absorbed. Only the main shares of the kinetic energy are given.", "The values leave out spin–orbit coupling.", "The remaining notes are on the crystal's structure and ground state.", "In our tests on five chlorides and bromides, the gap in r²SCAN with a U was up to 1.5 eV too narrow.", "With spin–orbit coupling a gap in r²SCAN+U+rVV10 is usually too narrow, so it needn't be nearer the real one than the gap without.", "r²SCAN+U+rVV10 can choose the wrong magnetic order, or give one to a crystal that really has none."], "caution": "Some of these results are doubtful; see the notes after them.", "structure": {"cell": {"a": 4.039, "c": 6.642}, "sites": [["Co", "1a", 0, 0, 0], ["I", "2d", "1/3", "2/3", 0.2357]], "relaxed_in": "r²SCAN+U+rVV10 (U = 2.3 eV on Co)", "starting_structure": "a calculated one from the Materials Project"}, "values": {"infrared_active_lines": 2, "strongest_line_cm-1": 143, "its_intensity_km_per_mol": 238, "total_intensity_km_per_mol": 273, "highest_polar_longitudinal_frequency_cm-1": 176, "lines": [{"frequency_cm-1": 70, "symmetry": "Eg", "relative_intensity": null, "raman_active": true, "kinetic_energy": "I 100%"}, {"frequency_cm-1": 121, "symmetry": "A1g", "relative_intensity": null, "raman_active": true, "kinetic_energy": "I 100%"}, {"frequency_cm-1": 143, "symmetry": "Eu (⊥ c)", "relative_intensity": 100, "raman_active": false, "kinetic_energy": "Co 81%, I 19%", "motion": "stretches Co–I"}, {"frequency_cm-1": 166, "symmetry": "A2u (∥ c)", "relative_intensity": 14, "raman_active": false, "kinetic_energy": "Co 81%, I 19%", "motion": "stretches Co–I"}]}, "ground_state": {"method": "r²SCAN+U+rVV10", "program": "dft", "energy_above_hull_meV_per_atom": 0, "magnetic_order": "antiferromagnetic"}, "notes_on_the_results": {"notes": ["Those differ slightly, which adds to the error of any difference between the runs, and can by itself fail a check.", "HSE06 gave no electronic permittivity. The response to a field didn't converge with the k-points of our usual mesh, and no finer one was run. So PBEsol stood in for HSE06, with a U of 3.32 eV on Co. In our tests PBEsol+U's value was 8 to 34% above HSE06's in seven magnets, and 81% in one with a narrow gap, so it doesn't compare well with another crystal's in HSE06.", "The Born charges, as means over directions and each element's atoms, are 2.04 for Co and −1.02 for I. A line's dipole needn't follow from the mean Born charges, since their principal values run from 1.29 to 2.42 for Co and from −1.21 to −0.65 for I."]}, "run_times": {"this_property": ["r²SCAN+U+rVV10 finite-difference Γ-point phonons with their ground state (6 atoms, 98 k-points, spin-polarised): 47 s on 16 vCPUs (AMD EPYC).", "r²SCAN+U+rVV10 single point with Berry-phase polarisation, 4 runs (6 atoms, 147 k-points, spin-polarised): 11 to 38 s each on 4 vCPUs (AMD EPYC), summing to 2.1 min.", "HSE06 single point (6 atoms, 36 k-points, spin-polarised): 64 s on 16 vCPUs (AMD EPYC).", "HSE06 DFPT permittivity and Born charges with their ground state (6 atoms, 36 k-points, spin-polarised): 6.2 min on 32 vCPUs (Intel Xeon).", "PBEsol+U single point, 5 runs (6 atoms, spin-polarised): from 4 s (36 k-points, light settings) to 8 s (72 k-points) on 4 vCPUs (AMD EPYC), summing to 29 s.", "PBEsol+U search for the lowest filling of the orbitals, 2 runs (6 atoms, 36 k-points, spin-polarised, light settings): 3 to 13 s each on 4 vCPUs (AMD EPYC).", "PBEsol+U single point with band energies, 3 runs (6 atoms, 225 k-points, spin-polarised): from 8 s (bands at 21 k-points) to 13 s (bands at 59 k-points) on 4 vCPUs (AMD EPYC), summing to 32 s.", "PBEsol+U DFPT permittivity and Born charges with their ground state (6 atoms, 36 k-points, spin-polarised): 46 s on 4 vCPUs (AMD EPYC).", "PBEsol+U DFPT permittivity and Born charges with their ground state (6 atoms, 144 k-points, further k-points of its own for the field's response, spin-polarised): 34 s on 16 vCPUs (AMD EPYC).", "Together these used 4.3 vCPU-hours."]}}